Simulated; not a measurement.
{"property": "XPS core-level shifts at a defect", "host": "wurtzite ZnO", "formula": "ZnO", "space_group": "P6_3mc", "defect": "Ag on a site of Zn next to Sn on a site of Zn", "symbol": "Ag_Zn–Sn_Zn(+1)", "charge": 1, "series": ["Core-level shifts of Sn in wurtzite ZnO", "Core-level shifts of Ag in wurtzite ZnO", "Core-level shifts of the host's atoms around a guest on a site of Zn next to Sn on a site of Zn in wurtzite ZnO"], "method": "Every value is calculated by DFT, and not measured, in the plane-wave PAW program VASP 6.6.1. The cell has 140 sites, on a lattice from r²SCAN in our DFT code, with one mean-value k-point, a cutoff of 410 eV, a finer grid for the density than usual and the PAW files Ag, O, Sn_d and Zn. The start is the lowest state of this charge in an earlier search of many sites, shapes and spins, in r²SCAN and HSE06. Its relaxation is in the meta-GGA r²SCAN, as a closed shell. That state's bonds, charges and core levels are used to choose at most three atoms, within 5.5 Å of the defect. On that structure, r²SCAN, the screened hybrid HSE06 and the GGA PBEsol give each one's binding energy as the difference of two total energies (ΔSCF), without and with a whole core hole. Its electron leaves the cell, the valence electrons relax, and the atoms and the other core electrons are held. The hole has no spin, and there is no spin–orbit coupling. Such an energy holds a constant of the PAW file, so only its shift is given, from a reference in the same supercell. Our own code aligns each cell with the perfect one by its far atoms' core levels, and takes out the potential of a charged defect's images, as Kumagai and Oba's point charges (Phys. Rev. B 89, 195205) in the crystal's calculated static permittivity. Bader charges are from critic2, with the smooth valence density summed in the whole density's basins, so they can differ from all-electron ones. The warm-ups start from neutral atoms' density, which in a charged cell draws a harmless warning from VASP's mixer (BRMIX).", "definitions": "A positive shift is to a higher binding energy. It's that between two peaks of one sample, with one Fermi level, in the limit of few defects. A defect that moves the Fermi level also moves all the peaks together, which isn't counted. A charged defect's own potential is counted, with no screening by free carriers or by a nearby defect of the other sign. The initial-state part is from the Kohn–Sham core level in the ground state, and the screening part is the rest, which is negative where the electrons screen the hole better than at the reference. The final state is the one that an SCF with a closed shell reached, and there are no satellites, widths or intensities. Few atoms lie beside a dilute defect, so a shift doesn't show that its peak could be seen. A small v is a vacancy.", "lab_check": "This method missed its lab check, whose mark was a mean miss of 25%. On 36 shifts of a host's atom with one or two known bonds changed, r²SCAN's mean miss was 0.63 eV, or 56% of the measured shifts' mean size (59% in HSE06 and 52% in PBEsol). Of the 34 that were measured at 0.3 eV or more, it gave 33 the right sign and 1 almost no shift, but it gave the smaller shift of Si–H in silicon the wrong sign. All are lines of O, C, Si, Ge or As, so no metal's line was checked, and none was measured at a lone defect in a bulk crystal. They are of the same bond at a surface, at an interface or in a film, where its strain, screening and charge differ. Our shift was too large in 13 of the 14 where our defect was charged (mostly O–H), and too small in 15 of the 22 where it was neutral. On 6 shifts between two forms of a guest, mostly in heavily doped or implanted samples, r²SCAN's mean miss was 2.55 eV (89%), with every sign right. Most of that miss is from two shifts in SiO₂ between forms of opposite charge, which it made about 2.5 times too large.", "known_error": "In our tests in r²SCAN, a cell about twice as large moved 35 shifts at 16 charged defects by a mean 0.02 eV (1.5% of their mean size) and at most 0.08, and 12 shifts at 6 neutral ones by a mean 0.04 eV (6%) and at most 0.15, at a deep defect in silicon. A cutoff of 600 eV with harder PAW files for the light elements moved 20 shifts by a mean 0.01 eV (0.7%). Like atoms' core levels in the perfect cells differ by up to 0.04 eV, and mostly by under 0.01, so a shift of under 0.1 eV means little. Searching 61 defects again, with three times the random moves, found a lower state at 7 of their 183 stable charges (4%).", "lines": [{"line": "Sn 3d", "atom": "Sn1", "which": "the defect's own Sn", "neighbours_in_r²SCAN": "5 O at 1.97 to 2.11 Å", "Bader_charge_in_r²SCAN_e": 2.4, "against": "the line of Sn_Zn(+2) in the same crystal", "shift_eV": {"r²SCAN": -1.07, "HSE06": -1.2, "PBEsol": -0.98}, "agreement_between_methods": "The three methods agree on the sign. They span 0.22 eV, or 20% of their mean size.", "parts_in_r²SCAN_eV": {"initial_state": -1.15, "screening": 0.08}, "alignment_and_images_included_in_r²SCAN_eV": -0.32, "reference_sites_in_r²SCAN": [{"neighbours": "4 O at 1.97 to 1.99 Å", "Bader_charge_e": 2.32}]}, {"line": "Ag 3d", "atom": "Ag2", "which": "the defect's own Ag", "neighbours_in_r²SCAN": "4 O at 2.19 to 2.53 Å", "Bader_charge_in_r²SCAN_e": 0.55, "against": "the line of Ag_Zn(-1) in the same crystal", "shift_eV": {"r²SCAN": 1.02, "HSE06": 1.06, "PBEsol": 0.99}, "agreement_between_methods": "The three methods agree on the sign. They span 0.07 eV, or 7% of their mean size.", "parts_in_r²SCAN_eV": {"initial_state": 1.13, "screening": -0.11}, "alignment_and_images_included_in_r²SCAN_eV": 0.83, "reference_sites_in_r²SCAN": [{"neighbours": "4 O at 2.28 to 2.30 Å", "Bader_charge_e": 0.54}]}, {"line": "O 1s", "atom": "O7", "which": "the O whose bonds the defect changes most, or one of several such, which is on or near a site of its own, 2.1 Å from the nearest part of the defect", "neighbours_in_r²SCAN": "2 Zn at 1.94 Å, 1 Sn at 2.11 Å and 1 Ag at 2.28 Å", "Bader_charge_in_r²SCAN_e": -1.26, "against": "the line of O in the perfect crystal", "shift_eV": {"r²SCAN": 0.2, "HSE06": 0.26, "PBEsol": 0.18}, "agreement_between_methods": "The three methods agree on the sign. They span 0.08 eV, or 38% of their mean size.", "parts_in_r²SCAN_eV": {"initial_state": 0.38, "screening": -0.18}, "alignment_and_images_included_in_r²SCAN_eV": 0.55, "reference_sites_in_r²SCAN": [{"neighbours": "4 Zn at 1.97 to 1.98 Å", "Bader_charge_e": -1.27}]}], "structure_in_r²SCAN": {"shape": "One Sn lies 0.31 Å from a 4-fold site of Zn, with 5 O at 1.97 to 2.11 Å. One Ag lies 0.32 Å from a 4-fold site of Zn, with 4 O at 2.19 to 2.53 Å. Those two atoms are 3.30 Å apart. Of the host's other atoms, these have drawn apart: O–Zn from 1.98 to 3.09 Å.", "largest_force_eV_per_Å": 0.03, "triplet_above_the_closed_shell_at_this_structure_and_k_point_eV": 1.8, "nearest_and_most_shifted_atoms": {"columns": "atom, x, y and z (Å from the defect's middle), Bader charge (e), and initial-state shift (eV; Ag 3d, O 1s, Sn 3d and Zn 2p) from its own site in the perfect crystal, or for one of the defect's own atoms from its reference", "rows": ["Sn1 0.880 0.528 1.293 +2.40 -1.15", "Ag2 -0.880 -0.528 -1.293 +0.55 +1.13", "O3 -0.819 -0.461 1.234 -1.26 +0.56", "O4 0.838 2.529 1.096 -1.28 +0.92", "O5 2.588 -0.516 1.082 -1.28 +0.93", "O6 0.894 0.527 3.381 -1.28 +0.93", "O7 1.034 0.623 -0.814 -1.26 +0.38", "O8 -0.762 -2.667 -1.764 -1.22 -0.17", "O9 -2.666 0.689 -1.730 -1.23 -0.19", "O10 -0.830 -0.466 -4.277 -1.26 +0.57", "Zn11 -0.785 -2.368 -3.676 +1.28 +0.18", "Zn12 -2.438 0.532 -3.643 +1.27 +0.15", "Zn13 2.602 -0.502 -1.018 +1.27 +0.67", "Zn14 0.853 2.544 -1.010 +1.27 +0.67", "Zn15 -2.424 -3.280 -1.012 +1.28 +0.09", "Zn16 -4.054 -0.436 -1.013 +1.28 +0.08", "Zn17 0.784 0.475 -3.894 +1.23 +1.33", "O18 2.446 -0.430 -4.192 -1.27 +0.61", "O19 0.839 2.367 -4.189 -1.27 +0.62"]}, "references": {"Ag_Zn(-1)": "One Ag lies on a 4-fold site of Zn, with 4 O at 2.28 to 2.30 Å.", "Sn_Zn(+2)": "One Sn lies on a 4-fold site of Zn, with 4 O at 1.97 to 1.99 Å."}, "primitive_cell_Å": ["3.2354 0.0000 0.0000", "-1.6177 2.8020 0.0000", "0.0000 0.0000 5.2115"], "supercell_matrix": [[2, 4, -1], [1, -3, -1], [-4, -3, -1]], "nearest_image_Å": 12.4}, "run_times": ["r²SCAN relaxation in VASP, with core levels and a triplet's single point, 3 runs (140 atoms): 954 to 1,095 s each on 16 vCPUs (AMD EPYC).", "r²SCAN relaxation of the perfect cell in VASP, with core levels (140 atoms): 606 s on 16 vCPUs (AMD EPYC).", "r²SCAN single point in VASP, and its Bader charges in critic2, 4 runs (140 atoms): 339 to 525 s each on 16 vCPUs (AMD EPYC).", "r²SCAN single points without a core hole and with each, in VASP, from a semilocal warm-up, 4 runs (140 atoms): 548 to 1,296 s each on 16 vCPUs (AMD EPYC, Intel Xeon).", "HSE06 single point without a core hole, in VASP, from a semilocal warm-up, 4 runs (140 atoms): 999 to 1,916 s each on 16 vCPUs (AMD EPYC, Intel Xeon).", "HSE06 single point with a core hole, in VASP, from a semilocal warm-up, 6 runs (140 atoms): 1,483 to 1,996 s each on 16 vCPUs (AMD EPYC, Intel Xeon).", "PBEsol single points without a core hole and with each, in VASP, from a semilocal warm-up, 4 runs (140 atoms): 374 to 581 s each on 16 vCPUs (AMD EPYC).", "PBEsol single point without a core hole, in VASP, from a semilocal warm-up (140 atoms): 241 s on 16 vCPUs (AMD EPYC)."]}